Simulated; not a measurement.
{"formula": "UGeTe", "space_group": "I4/mmm", "property": "a calculation that gave no result", "of": {"calculation": "harmonic phonons", "settings": {"functional": "r2SCAN", "listed": true, "wide": true}}, "method": {"name": "harmonic phonons, for the crystal as relaxed in r²SCAN", "program": "dft"}, "notes": ["The remaining notes are on the crystal's structure and ground state.", "A partly filled 5f shell has several states in r²SCAN, and a calculation can end in one that is up to 0.1 eV per atom above the lowest, with another gap and another ranking of the magnetic orders. In our tests, r²SCAN's volumes for metals with moments on uranium ran from 4% too small to 7% too large.", "DFT can miss strong correlation in the 5f bands of uranium, so the real states at the Fermi level may be quite different.", "r²SCAN can give a metal moments that are too large, or that the real one lacks, and can choose the wrong order."], "caution": "Some of these results are doubtful; see the notes after them.", "structure": {"cell": {"a": 4.114, "c": 18.142}, "sites": [["U", "4e", 0, 0, 0.1222], ["Ge", "4c", 0, 0.5, 0], ["Te", "4e", 0, 0, 0.3126]], "relaxed_in": "r²SCAN", "starting_structure": "a measured one from the Crystallography Open Database"}, "ground_state": {"method": "r²SCAN", "program": "dft", "energy_above_hull_meV_per_atom": 40, "magnetic_order": "antiferromagnetic"}, "notes_on_the_results": {"notes": ["The spectrum isn't settled, since shifts of the atoms by about 0.003 Å changed the energy or the moments by more than harmonic forces allow.", "The remaining notes are on the crystal's structure and ground state.", "An estimate puts this formula's other structure higher. It rests on a stored DFT result in the DFT code's r²SCAN.", "The ground state's moments on uranium are the spins alone, without the orbital moments that spin–orbit coupling brings. The real moments on uranium, and their order, may be quite different, and in many such metals they vanish."]}, "run_times": {"this_calculation": ["r²SCAN single point (12 atoms, 288 k-points, spin-polarised): 78 s on 16 vCPUs (Intel Xeon).", "r²SCAN single point, 6 runs (12 atoms, 288 k-points, spin-polarised): 33 to 49 min each on 32 vCPUs (Intel Xeon), summing to 3.7 h.", "r²SCAN single point, with its SCF unconverged, 12 runs (12 atoms, 288 k-points, spin-polarised): 13 to 61 min each on 16 vCPUs, summing to 8.0 h.", "Together these used 249 vCPU-hours."]}}